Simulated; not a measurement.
{"formula": "MnAl2Se3S", "space_group": "P1", "property": "orbital make-up of the electronic states", "method": {"name": "r²SCAN, with Löwdin's projections of the states", "program": "our DFT code", "known_error": "In our tests on 61 crystals, our DFT code and VASP agreed within 0.05 eV on a centre and 1 point on a share nine times in ten, but another choice of orbitals often changes a share by 10 to 60% of itself, and typically moves a centre by 0.1 eV, or by 0.3 for an early metal's d and 0.7 for a metal's p."}, "notes": ["Our DFT code projects the states on free atoms' orbitals, made orthogonal by Löwdin's method, and our own script averages over energy, so counts and shares are approximate.", "A shell's centre is the mean energy of the middle 80% of its filled states, over all its element's atoms, and its marks are the means around their 10% and 90% points. Its count includes its share of the bonds, so a formally empty shell has one too.", "Energies are from the valence-band top, and states are counted down to −12 eV, or −17 for Al 3p, Se 4p and S 3p. A shell may have gaps between its marks, so its centre is a mean and needn't be a level. Weight in a distant band can pull a mark far out, and the centre too.", "The shares of the highest filled and the lowest empty state are means over any states that are degenerate with them. Those within 0.3 eV can differ, since a flatter band nearby can outweigh that state.", "The rest of the states lies in shells that aren't named, such as most elements' outer s, or in no orbital, as between the atoms. Most metals' empty p shells aren't projected on, so their neighbours' counts and shares take in part of that weight.", "These states are calculated without spin–orbit coupling, which would split Se 4p.", "The remaining notes are on the crystal's structure and ground state.", "r²SCAN can choose the wrong magnetic order, or give one to a crystal that really has none."], "caution": "The crystal's structure or ground state is in some doubt; see the notes after the results.", "structure": {"cell": {"a": 5.628, "b": 5.679, "c": 6.631, "alpha": 115.28, "beta": 114.29, "gamma": 90.54}, "sites": [["Mn", "1a", 0, 0, 0], ["Al", "1a", 0.2418, 0.7312, 0.4868], ["Al", "1a", 0.4846, 0.4861, 0.9951], ["Se", "1a", 0.1123, 0.5899, 0.7261], ["Se", "1a", 0.6003, 0.1188, 0.7272], ["Se", "1a", 0.8598, 0.8613, 0.2601], ["S", "1a", 0.3692, 0.389, 0.2463]], "relaxed_in": "r²SCAN", "starting_structure": "a calculated one from the Open Quantum Materials Database"}, "values": {"filled_shells": {"Mn 3d": {"electrons_per_atom": 5.3, "centre_eV": -2.45, "lower_mark_eV": -3.6, "upper_mark_eV": -0.7}, "Al 3p": {"electrons_per_atom": 1.6, "centre_eV": null, "lower_mark_eV": null, "upper_mark_eV": -1.6}, "Se 4p": {"electrons_per_atom": 4.7, "centre_eV": -2.19, "lower_mark_eV": -4.6, "upper_mark_eV": -0.5}, "S 3p": {"electrons_per_atom": 4.8, "centre_eV": -2.73, "lower_mark_eV": -5.1, "upper_mark_eV": -0.8}}, "shares_within_0.3_eV_of_the_valence_band_top_percent": {"Se 4p": 67, "Mn 3d": 17, "S 3p": 10, "Al 3p": 2, "the rest": 4}, "shares_within_0.3_eV_of_the_conduction_band_bottom_percent": {"Mn 3d": 70, "Al 3p": 10, "Se 4p": 4, "S 3p": 1, "the rest": 15}, "shares_of_the_highest_filled_state_percent": {"Se 4p": 71, "Mn 3d": 16, "S 3p": 9, "Al 3p": 2, "the rest": 3}, "shares_of_the_lowest_empty_state_percent": {"Mn 3d": 48, "Al 3p": 28, "Se 4p": 4, "S 3p": 2, "the rest": 17}}, "ground_state": {"method": "r²SCAN", "program": "our DFT code", "energy_above_hull_meV_per_atom": 3, "magnetic_order": "antiferromagnetic"}, "notes_on_the_results": {"notes": ["Part of Al 3p lies far down, among the s bands, which pull its lower mark down to −12.6 eV, and can pull its centre too, which comes out at −5.86 eV, so neither is given as a value.", "The remaining notes are on the crystal's structure and ground state.", "Without a U, the gap in r²SCAN of a compound with moments on an open d shell can be several times too narrow."]}, "run_times": {"this_property": ["Our DFT code, r²SCAN single point with density of states (14 atoms, 60 k-points, 594-point k-mesh for the density of states, spin-polarised): 82 s on 16 vCPUs (AMD EPYC)."]}}